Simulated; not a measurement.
{"formula": "IrAuSn4", "space_group": "P4/mmm", "property": "Mössbauer parameters", "of": {"nucleus": "119Sn"}, "method": {"name": "r²SCAN", "program": "dft", "known_error": "In our tests its isomer shifts missed 27 measured ones by 0.12 mm/s on average, and its splittings were typically a quarter off, and too large for tin(II)."}, "notes": ["The parameters are for atoms at rest. Velocities are for the γ ray of 23.87 keV. The splitting has the sign of eQVzz, for the excited level's tabulated quadrupole moment Q of −132 mb (Stone, IAEA, INDC(NDS)-0833, 2021).", "The isomer shift is against CaSnO₃ or SnO₂, from the density at the nucleus by a straight line that is fitted to the measured shifts of 27 sites. How well it ranks similar crystals hasn't been tested.", "Spin–orbit coupling is left out, which can move the gradients at and beside Ir, Au and Sn. In our tests it moved some heavy elements' by next to nothing, and Bi's in Bi₂Se₃ by over half.", "Where the asymmetry is near 1, the signs and Vzz's axis say little.", "The remaining notes are on the crystal's structure and ground state.", "r²SCAN puts grey tin, the reference for Sn, about 0.1 eV per atom too far below white tin, the metal (against the real difference in Mehl et al., arXiv:2010.07168). So a metal's formation energy can be about 0.1 eV too high for each Sn atom, as our fit to measured intermetallics also finds, with a wide scatter. That changes its energy above the hull only where elemental Sn is a competing phase."], "values": {"sites": {"Sn": {"isomer_shift_mm_per_s": 2.13, "quadrupole_splitting_mm_per_s": 0.99, "Vzz_1e21_V_per_m2": 10.4, "asymmetry": 0.97}}}, "structure": {"cell": {"a": 4.603, "c": 6.552}, "sites": [["Ir", "1a", 0, 0, 0], ["Au", "1d", 0.5, 0.5, 0.5], ["Sn", "4i", 0, 0.5, 0.2382]], "relaxed_in": "r²SCAN", "starting_structure": "a calculated one from the Alexandria database"}, "ground_state": {"method": "r²SCAN", "program": "dft", "energy_above_hull_meV_per_atom": 27, "magnetic_order": "none"}, "notes_on_the_results": {"notes": ["At Sn the asymmetry is so near 1 that the quadrupole splitting and Vzz have no sign.", "By Löwdin's projections, Sn's valence shell holds 1.51 s and 2.55 p electrons, of which the p orbital along the axis of Vzz holds 0.81 electrons, and the two across it 0.87 each on average. These counts move charge from anions to cations, so they compare only between sites with like neighbours, and to about 0.03 electron. In our tests an imbalance of under 0.2 electron followed the gradient poorly. In a few test crystals an s electron was worth about +3.6 mm/s of shift, and a p electron −0.4."]}, "run_times": {"this_property": ["r²SCAN single point with electric field gradients (6 atoms, 2,916 k-points): 11 s on 16 vCPUs (AMD EPYC).", "r²SCAN single point with electric field gradients (6 atoms, 1,372 k-points): 18 s on 4 vCPUs (AMD EPYC).", "r²SCAN single point (6 atoms, 640 k-points): 15 s on 4 vCPUs (AMD EPYC).", "Together these used 5.1 vCPU-minutes."]}}